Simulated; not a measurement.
{"formula": "Cs4HoY3Se8", "space_group": "R-3m", "property": "effective masses", "method": {"name": "r²SCAN+rVV10 without spin–orbit coupling or phonons, as the bare bands' conductivity masses, averaged over each edge's carriers at 300 K", "program": "Our DFT code and BoltzTraP2 26.3.1", "known_error": "We have no test with 4f electrons in the core, and in our tests against HSE06 with spin–orbit coupling, r²SCAN's mean masses were 8% off for the electrons of 12 semiconductors and 13% off for the holes of nine, which were mostly too light."}, "notes": ["A carrier's mass is the harmonic mean over directions.", "The distance to the next band is the least at one k-point, among the states within 0.1 eV of the edge.", "Real 4f levels, which are left out, can lie within the gap, and then take the place of a band edge.", "Spin–orbit coupling splits a degenerate valence top, and can make the holes' density-of-states mass lighter.", "The calculated cell is nearly 4 copies of a smaller one. That folds the bands, so the next band can be the same one, brought from another wavevector.", "The remaining notes are on the crystal's structure and ground state.", "Ho is calculated as trivalent, with its 4f electrons held in the core, so their moment and levels are left out. Its PAW file is pslibrary's, regenerated with an added f projector that was set by agreement with VASP.", "The gap in r²SCAN+rVV10 is usually too narrow, but the 4f levels that are left out, above all Pr's and Tb's, can really lie inside a wide gap, and make the real one narrower still."], "values": {"electron_mass_mₑ": 0.48, "electron_masses_by_direction_mₑ": {"in the ab plane": 0.45, "along c": 0.57}, "electron_density_of_states_mass_mₑ": 1.1, "effective_density_of_conduction_states_at_300_K_per_cm3": 2.9e+19, "distance_to_the_next_conduction_band_eV": 0.0, "hole_mass_mₑ": 0.75, "hole_masses_by_direction_mₑ": {"in the ab plane": 0.53, "along c": 3.9}, "hole_density_of_states_mass_mₑ": 1.5, "effective_density_of_valence_states_at_300_K_per_cm3": 4.8e+19, "distance_to_the_next_valence_band_eV": 0.0}, "structure": {"cell": {"a": 8.412, "c": 24.939}, "sites": [["Cs", "3a", 0, 0, 0], ["Cs", "9e", 0.5, 0, 0], ["Ho", "3b", 0, 0, 0.5], ["Y", "9d", 0.5, 0, 0.5], ["Se", "6c", 0, 0, 0.229], ["Se", "18h", 0.1658, 0.8342, 0.5622]], "relaxed_in": "r²SCAN+rVV10", "starting_structure": "a calculated one from the Alexandria database"}, "ground_state": {"method": "r²SCAN+rVV10", "program": "our DFT code", "energy_above_hull_meV_per_atom": 1, "magnetic_order_without_4f_moments": "none"}, "notes_on_the_results": {"notes": ["Three bands meet at the conduction bottom, to within 5 meV.", "Two bands meet at the valence top, to within 5 meV."]}, "run_times": {"this_property": ["Our DFT code, r²SCAN+rVV10 single point with band energies, 6 runs (16 atoms, 25 k-points): from 8 s (bands at 17 k-points) to 1.8 min (bands at 229 k-points) on 16 vCPUs (Intel Xeon), summing to 4.6 min.", "BoltzTraP2, band interpolation and Boltzmann transport (16 atoms, 6 bands, 573 irreducible k-points): 7 s on 4 vCPUs (Intel Xeon).", "Together these used 74 vCPU-minutes."]}}